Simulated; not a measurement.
{"formula": "Cs2Li2GeO4", "space_group": "P-1", "property": "band gap", "method": {"name": "HSE06, without phonons or spin–orbit coupling, but for the values that name the coupling", "program": "dft"}, "notes": ["Coordinates of k are in the reciprocal axes of the conventional cell."], "values": {"band_gap_eV": 5.32, "gap_type": "indirect", "valence_top_at": "zone-boundary point k = (0, 0.5, 0.5)", "conduction_bottom_at": "Γ", "least_direct_gap_eV": 5.42, "least_direct_gap_at": "Γ", "band_gap_with_spin_orbit_eV": 5.32}, "structure": {"cell": {"a": 5.678, "b": 5.825, "c": 9.434, "alpha": 84.25, "beta": 76.22, "gamma": 86.99}, "sites": [["Cs", "2i", 0.0174, 0.1487, 0.2875], ["Cs", "2i", 0.2859, 0.7306, 0.016], ["Li", "2i", 0.1946, 0.5866, 0.4215], ["Li", "2i", 0.4322, 0.1835, 0.4397], ["Ge", "2i", 0.3615, 0.3182, 0.7054], ["O", "2i", 0.1426, 0.3599, 0.5958], ["O", "2i", 0.2353, 0.2006, 0.8826], ["O", "2i", 0.4063, 0.8608, 0.3988], ["O", "2i", 0.4811, 0.4291, 0.2902]], "relaxed_in": "r²SCAN", "starting_structure": "a measured one from the Crystallography Open Database"}, "ground_state": {"method": "r²SCAN", "program": "dft", "energy_above_hull_meV_per_atom": 0, "band_gap_eV": 4.39, "magnetic_order": "none"}, "notes_on_the_results": {"notes": ["Spin–orbit coupling doesn't change the gap in r²SCAN on this structure, and so is taken not to change HSE06's."], "on_the_method": {"known_error": "In our tests on crystals other than halides to which it gave 4 to 6 eV, HSE06 missed 14 measured band gaps by 0.4 eV on average, nearly always too narrow, and 28 edges of absorption by as much, either way."}}, "run_times": {"this_property": ["HSE06 single point with band energies (18 atoms, 24 k-points, bands at 4 k-points): 23 s on 16 vCPUs (AMD EPYC).", "r²SCAN+SOC single point with band energies (18 atoms, 32 k-points, with a search for the band edges over many further k-points): 16 s on 16 vCPUs (AMD EPYC).", "Together these used 10 vCPU-minutes.", "Of these, the runs added for a study of the band edges with spin–orbit coupling (methods run: r²SCAN+SOC) used 4.3 vCPU-minutes.", "A calculation may also rest on runs that weren't added for it."]}}